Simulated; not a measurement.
{"series": "A molecule breaks one of a surface atom's bonds (the etchant: NH₃; the proton's relay: none; the surface: α-quartz SiO₂(0001) with 9.7 geminal silanols per nm²; the site: 1; the atom's end groups at first: F₂; the kind of bond: one to the solid; the earlier steps' gas: HF)", "what_changes": "the number of earlier steps on that atom", "about": "These values are gathered from the members' own records, and the series may have further members that aren't given here. A pair of members is compared in the methods that have both. The methods disagree on it if two put it in opposite orders, each by more than any stated margin, and it's otherwise too close to tell if one is within that margin. Signs are counted likewise. A percentage is null where the mean size is within the margin. Agreement between methods doesn't show that they're right.", "quantities": [{"quantity": "the barrier from the lowest earlier minimum on the surface to the saddle, in eV", "methods_and_checks": ["Plane-wave PAW DFT on slabs in VASP 6.6.1, with no zero-point terms. A learned potential proposed the structures, r²SCAN+rVV10 converged them, and any other method is a single point on those. Where 17 saddles from the same search were set against experiments, mostly for small molecules on silicon and metals, r²SCAN+rVV10's energy from the gas was off by 0.38 eV on average (70% of their mean size), and too low in 16. Against seven measured activation energies of eliminations from silanes, halodisilanes and germanes in the gas, r²SCAN+rVV10 with zero-point terms was off by 0.18 eV on average (8%), and missed our mark on the changes between like reactions (0.28 eV off, or about 100% of their mean size). On those molecules ωB97M-V (7%) and CCSD(T) (5%) met our marks. The highest step of one atom's removal didn't predict the measured activation energies of eight whole etches of Si and SiO₂, and missed our mark. Three of those, all by halogens or their atoms, had a stage for which no path to a stable product was found, and the other five were off by 0.8 eV on average (about 80%). These checks, and any counts of repeated searches, are from calculations in our DFT code, another code. The quickest 26 of 28 steps that were searched afresh in both codes had the same sort of outcome, though in one a search found only a part of the path. Their r²SCAN+rVV10 barriers and other energies differed by a mean 0.018 eV (under 2%), and by at most 0.05 eV but for two reaction energies (0.13 and 0.28 eV), whose searches probably found different products. The other 2 weren't compared. RPBE has no dispersion term, so can put a state that dispersion binds, as it does a large adsorbed molecule, far too high. The methods' agreement is therefore also counted without it. A value “on a cluster” is a hybrid's on the slab, corrected to the named method on a cluster that is cut from it, and so isn't independent of that hybrid's."], "members": [{"member": "0, (*O)₂SiF₂, bond to *O (a back bond)", "note": "Its own record lists a doubt.", "r²SCAN+rVV10": 1.67, "CCSD(T) on a cluster": 1.86, "HSE06-D3(BJ)": 1.74, "rev-vdW-DF2": 1.61, "RPBE": 2.03, "ωB97M-V on a cluster": 1.76}, {"member": "1, (*O)SiF₃, bond to *O (a back bond)", "note": "Its own record lists a doubt.", "r²SCAN+rVV10": 1.44, "CCSD(T) on a cluster": 1.48, "HSE06-D3(BJ)": 1.35, "rev-vdW-DF2": 1.21, "RPBE": 1.41, "ωB97M-V on a cluster": 1.4}], "agreement": {"margin": 0.03, "all methods but CCSD(T) on a cluster and RPBE and ωB97M-V on a cluster": {"on_each_member's_sign": {"agree": 2, "disagree": 0}, "on_each_pair's_order": {"agree": 1, "disagree": 0}}, "all methods": {"on_each_member's_sign": {"agree": 2, "disagree": 0}, "on_each_pair's_order": {"agree": 1, "disagree": 0}}, "HSE06-D3(BJ) against r²SCAN+rVV10": {"on_each_member's_sign": {"agree": 2, "disagree": 0}, "on_each_pair's_order": {"agree": 1, "disagree": 0}, "mean_difference": -0.01, "mean_absolute_difference_as_percent_of_the_mean_size": 5.1, "mean_absolute_difference_in_changes_between_members_as_percent_of_their_mean_size": 69.6}, "rev-vdW-DF2 against r²SCAN+rVV10": {"on_each_member's_sign": {"agree": 2, "disagree": 0}, "on_each_pair's_order": {"agree": 1, "disagree": 0}, "mean_difference": -0.145, "mean_absolute_difference_as_percent_of_the_mean_size": 9.3, "mean_absolute_difference_in_changes_between_members_as_percent_of_their_mean_size": 73.9}, "CCSD(T) on a cluster against r²SCAN+rVV10": {"on_each_member's_sign": {"agree": 2, "disagree": 0}, "on_each_pair's_order": {"agree": 1, "disagree": 0}, "mean_difference": 0.115, "mean_absolute_difference_as_percent_of_the_mean_size": 7.4, "mean_absolute_difference_in_changes_between_members_as_percent_of_their_mean_size": 65.2}, "RPBE against r²SCAN+rVV10": {"on_each_member's_sign": {"agree": 2, "disagree": 0}, "on_each_pair's_order": {"agree": 1, "disagree": 0}, "mean_difference": 0.165, "mean_absolute_difference_as_percent_of_the_mean_size": 12.5, "mean_absolute_difference_in_changes_between_members_as_percent_of_their_mean_size": 169.6}, "ωB97M-V on a cluster against r²SCAN+rVV10": {"on_each_member's_sign": {"agree": 2, "disagree": 0}, "on_each_pair's_order": {"agree": 1, "disagree": 0}, "mean_difference": 0.025, "mean_absolute_difference_as_percent_of_the_mean_size": 4.2, "mean_absolute_difference_in_changes_between_members_as_percent_of_their_mean_size": 56.5}}}, {"quantity": "the largest rise on the whole way from the reactants to the products, any desorption included, in eV", "methods_and_checks": ["Plane-wave PAW DFT on slabs in VASP 6.6.1, with no zero-point terms. A learned potential proposed the structures, r²SCAN+rVV10 converged them, and any other method is a single point on those. Where 17 saddles from the same search were set against experiments, mostly for small molecules on silicon and metals, r²SCAN+rVV10's energy from the gas was off by 0.38 eV on average (70% of their mean size), and too low in 16. Against seven measured activation energies of eliminations from silanes, halodisilanes and germanes in the gas, r²SCAN+rVV10 with zero-point terms was off by 0.18 eV on average (8%), and missed our mark on the changes between like reactions (0.28 eV off, or about 100% of their mean size). On those molecules ωB97M-V (7%) and CCSD(T) (5%) met our marks. The highest step of one atom's removal didn't predict the measured activation energies of eight whole etches of Si and SiO₂, and missed our mark. Three of those, all by halogens or their atoms, had a stage for which no path to a stable product was found, and the other five were off by 0.8 eV on average (about 80%). These checks, and any counts of repeated searches, are from calculations in our DFT code, another code. The quickest 26 of 28 steps that were searched afresh in both codes had the same sort of outcome, though in one a search found only a part of the path. Their r²SCAN+rVV10 barriers and other energies differed by a mean 0.018 eV (under 2%), and by at most 0.05 eV but for two reaction energies (0.13 and 0.28 eV), whose searches probably found different products. The other 2 weren't compared. RPBE has no dispersion term, so can put a state that dispersion binds, as it does a large adsorbed molecule, far too high. The methods' agreement is therefore also counted without it. A value “on a cluster” is a hybrid's on the slab, corrected to the named method on a cluster that is cut from it, and so isn't independent of that hybrid's."], "members": [{"member": "0, (*O)₂SiF₂, bond to *O (a back bond)", "note": "Its own record lists a doubt.", "r²SCAN+rVV10": 1.67, "CCSD(T) on a cluster": 1.86, "HSE06-D3(BJ)": 1.74, "rev-vdW-DF2": 1.61, "RPBE": 2.03, "ωB97M-V on a cluster": 1.76}, {"member": "1, (*O)SiF₃, bond to *O (a back bond)", "note": "Its own record lists a doubt. In r²SCAN+rVV10 its surface after the step lies 0.36 eV above the lowest product found, so a better way to the gas may need up to that much less.", "r²SCAN+rVV10": 1.71, "CCSD(T) on a cluster": 1.64, "HSE06-D3(BJ)": 1.57, "rev-vdW-DF2": 1.49, "RPBE": 1.41, "ωB97M-V on a cluster": 1.59}], "agreement": {"margin": 0.03, "all methods but CCSD(T) on a cluster and RPBE and ωB97M-V on a cluster": {"on_each_member's_sign": {"agree": 2, "disagree": 0}, "on_each_pair's_order": {"agree": 0, "disagree": 1}}, "all methods": {"on_each_member's_sign": {"agree": 2, "disagree": 0}, "on_each_pair's_order": {"agree": 0, "disagree": 1}}, "HSE06-D3(BJ) against r²SCAN+rVV10": {"on_each_member's_sign": {"agree": 2, "disagree": 0}, "on_each_pair's_order": {"agree": 0, "disagree": 1}, "mean_difference": -0.035, "mean_absolute_difference_as_percent_of_the_mean_size": 6.2, "mean_absolute_difference_in_changes_between_members_as_percent_of_their_mean_size": 525.0}, "rev-vdW-DF2 against r²SCAN+rVV10": {"on_each_member's_sign": {"agree": 2, "disagree": 0}, "on_each_pair's_order": {"agree": 0, "disagree": 1}, "mean_difference": -0.14, "mean_absolute_difference_as_percent_of_the_mean_size": 8.3, "mean_absolute_difference_in_changes_between_members_as_percent_of_their_mean_size": 400.0}, "CCSD(T) on a cluster against r²SCAN+rVV10": {"on_each_member's_sign": {"agree": 2, "disagree": 0}, "on_each_pair's_order": {"agree": 0, "disagree": 1}, "mean_difference": 0.06, "mean_absolute_difference_as_percent_of_the_mean_size": 7.7, "mean_absolute_difference_in_changes_between_members_as_percent_of_their_mean_size": 650.0}, "RPBE against r²SCAN+rVV10": {"on_each_member's_sign": {"agree": 2, "disagree": 0}, "on_each_pair's_order": {"agree": 0, "disagree": 1}, "mean_difference": 0.03, "mean_absolute_difference_as_percent_of_the_mean_size": 19.5, "mean_absolute_difference_in_changes_between_members_as_percent_of_their_mean_size": 1650.0}, "ωB97M-V on a cluster against r²SCAN+rVV10": {"on_each_member's_sign": {"agree": 2, "disagree": 0}, "on_each_pair's_order": {"agree": 0, "disagree": 1}, "mean_difference": -0.015, "mean_absolute_difference_as_percent_of_the_mean_size": 6.2, "mean_absolute_difference_in_changes_between_members_as_percent_of_their_mean_size": 525.0}}}, {"quantity": "the saddle's energy from the gas, in eV", "methods_and_checks": ["Plane-wave PAW DFT on slabs in VASP 6.6.1, with no zero-point terms. A learned potential proposed the structures, r²SCAN+rVV10 converged them, and any other method is a single point on those. Where 17 saddles from the same search were set against experiments, mostly for small molecules on silicon and metals, r²SCAN+rVV10's energy from the gas was off by 0.38 eV on average (70% of their mean size), and too low in 16. Against seven measured activation energies of eliminations from silanes, halodisilanes and germanes in the gas, r²SCAN+rVV10 with zero-point terms was off by 0.18 eV on average (8%), and missed our mark on the changes between like reactions (0.28 eV off, or about 100% of their mean size). On those molecules ωB97M-V (7%) and CCSD(T) (5%) met our marks. The highest step of one atom's removal didn't predict the measured activation energies of eight whole etches of Si and SiO₂, and missed our mark. Three of those, all by halogens or their atoms, had a stage for which no path to a stable product was found, and the other five were off by 0.8 eV on average (about 80%). These checks, and any counts of repeated searches, are from calculations in our DFT code, another code. The quickest 26 of 28 steps that were searched afresh in both codes had the same sort of outcome, though in one a search found only a part of the path. Their r²SCAN+rVV10 barriers and other energies differed by a mean 0.018 eV (under 2%), and by at most 0.05 eV but for two reaction energies (0.13 and 0.28 eV), whose searches probably found different products. The other 2 weren't compared. RPBE has no dispersion term, so can put a state that dispersion binds, as it does a large adsorbed molecule, far too high. The methods' agreement is therefore also counted without it. A value “on a cluster” is a hybrid's on the slab, corrected to the named method on a cluster that is cut from it, and so isn't independent of that hybrid's."], "members": [{"member": "0, (*O)₂SiF₂, bond to *O (a back bond)", "note": "Its own record lists a doubt.", "r²SCAN+rVV10": 0.86, "CCSD(T) on a cluster": 1.08, "HSE06-D3(BJ)": 0.95, "rev-vdW-DF2": 0.82, "RPBE": 1.56, "ωB97M-V on a cluster": 0.98}, {"member": "1, (*O)SiF₃, bond to *O (a back bond)", "note": "Its own record lists a doubt.", "r²SCAN+rVV10": 0.64, "CCSD(T) on a cluster": 0.72, "HSE06-D3(BJ)": 0.59, "rev-vdW-DF2": 0.44, "RPBE": 0.9, "ωB97M-V on a cluster": 0.64}], "agreement": {"margin": 0.03, "all methods but CCSD(T) on a cluster and RPBE and ωB97M-V on a cluster": {"on_each_member's_sign": {"agree": 2, "disagree": 0}, "on_each_pair's_order": {"agree": 1, "disagree": 0}}, "all methods": {"on_each_member's_sign": {"agree": 2, "disagree": 0}, "on_each_pair's_order": {"agree": 1, "disagree": 0}}, "HSE06-D3(BJ) against r²SCAN+rVV10": {"on_each_member's_sign": {"agree": 2, "disagree": 0}, "on_each_pair's_order": {"agree": 1, "disagree": 0}, "mean_difference": 0.02, "mean_absolute_difference_as_percent_of_the_mean_size": 9.3, "mean_absolute_difference_in_changes_between_members_as_percent_of_their_mean_size": 63.6}, "rev-vdW-DF2 against r²SCAN+rVV10": {"on_each_member's_sign": {"agree": 2, "disagree": 0}, "on_each_pair's_order": {"agree": 1, "disagree": 0}, "mean_difference": -0.12, "mean_absolute_difference_as_percent_of_the_mean_size": 16.0, "mean_absolute_difference_in_changes_between_members_as_percent_of_their_mean_size": 72.7}, "CCSD(T) on a cluster against r²SCAN+rVV10": {"on_each_member's_sign": {"agree": 2, "disagree": 0}, "on_each_pair's_order": {"agree": 1, "disagree": 0}, "mean_difference": 0.15, "mean_absolute_difference_as_percent_of_the_mean_size": 20.0, "mean_absolute_difference_in_changes_between_members_as_percent_of_their_mean_size": 63.6}, "RPBE against r²SCAN+rVV10": {"on_each_member's_sign": {"agree": 2, "disagree": 0}, "on_each_pair's_order": {"agree": 1, "disagree": 0}, "mean_difference": 0.48, "mean_absolute_difference_as_percent_of_the_mean_size": 64.0, "mean_absolute_difference_in_changes_between_members_as_percent_of_their_mean_size": 200.0}, "ωB97M-V on a cluster against r²SCAN+rVV10": {"on_each_member's_sign": {"agree": 2, "disagree": 0}, "on_each_pair's_order": {"agree": 1, "disagree": 0}, "mean_difference": 0.06, "mean_absolute_difference_as_percent_of_the_mean_size": 8.0, "mean_absolute_difference_in_changes_between_members_as_percent_of_their_mean_size": 54.5}}}, {"quantity": "the adsorption energy, in eV", "methods_and_checks": ["Plane-wave PAW DFT on slabs in VASP 6.6.1, with no zero-point terms. A learned potential proposed the structures, r²SCAN+rVV10 converged them, and any other method is a single point on those. Where 17 saddles from the same search were set against experiments, mostly for small molecules on silicon and metals, r²SCAN+rVV10's energy from the gas was off by 0.38 eV on average (70% of their mean size), and too low in 16. Against seven measured activation energies of eliminations from silanes, halodisilanes and germanes in the gas, r²SCAN+rVV10 with zero-point terms was off by 0.18 eV on average (8%), and missed our mark on the changes between like reactions (0.28 eV off, or about 100% of their mean size). On those molecules ωB97M-V (7%) and CCSD(T) (5%) met our marks. The highest step of one atom's removal didn't predict the measured activation energies of eight whole etches of Si and SiO₂, and missed our mark. Three of those, all by halogens or their atoms, had a stage for which no path to a stable product was found, and the other five were off by 0.8 eV on average (about 80%). These checks, and any counts of repeated searches, are from calculations in our DFT code, another code. The quickest 26 of 28 steps that were searched afresh in both codes had the same sort of outcome, though in one a search found only a part of the path. Their r²SCAN+rVV10 barriers and other energies differed by a mean 0.018 eV (under 2%), and by at most 0.05 eV but for two reaction energies (0.13 and 0.28 eV), whose searches probably found different products. The other 2 weren't compared. RPBE has no dispersion term, so can put a state that dispersion binds, as it does a large adsorbed molecule, far too high. The methods' agreement is therefore also counted without it. A value “on a cluster” is a hybrid's on the slab, corrected to the named method on a cluster that is cut from it, and so isn't independent of that hybrid's."], "members": [{"member": "0, (*O)₂SiF₂, bond to *O (a back bond)", "note": "Its own record lists a doubt.", "r²SCAN+rVV10": -0.81, "CCSD(T) on a cluster": -0.78, "HSE06-D3(BJ)": -0.78, "rev-vdW-DF2": -0.79, "RPBE": -0.48, "ωB97M-V on a cluster": -0.78}, {"member": "1, (*O)SiF₃, bond to *O (a back bond)", "note": "Its own record lists a doubt.", "r²SCAN+rVV10": -0.8, "CCSD(T) on a cluster": -0.76, "HSE06-D3(BJ)": -0.76, "rev-vdW-DF2": -0.77, "RPBE": -0.51, "ωB97M-V on a cluster": -0.76}], "agreement": {"margin": 0.03, "all methods but CCSD(T) on a cluster and RPBE and ωB97M-V on a cluster": {"on_each_member's_sign": {"agree": 2, "disagree": 0}, "on_each_pair's_order": {"agree": 0, "disagree": 0, "too_close_to_tell": 1}}, "all methods": {"on_each_member's_sign": {"agree": 2, "disagree": 0}, "on_each_pair's_order": {"agree": 0, "disagree": 0, "too_close_to_tell": 1}}, "HSE06-D3(BJ) against r²SCAN+rVV10": {"on_each_member's_sign": {"agree": 2, "disagree": 0}, "on_each_pair's_order": {"agree": 0, "disagree": 0, "too_close_to_tell": 1}, "mean_difference": 0.035, "mean_absolute_difference_as_percent_of_the_mean_size": 4.3, "mean_absolute_difference_in_changes_between_members_as_percent_of_their_mean_size": null}, "rev-vdW-DF2 against r²SCAN+rVV10": {"on_each_member's_sign": {"agree": 2, "disagree": 0}, "on_each_pair's_order": {"agree": 0, "disagree": 0, "too_close_to_tell": 1}, "mean_difference": 0.025, "mean_absolute_difference_as_percent_of_the_mean_size": 3.1, "mean_absolute_difference_in_changes_between_members_as_percent_of_their_mean_size": null}, "CCSD(T) on a cluster against r²SCAN+rVV10": {"on_each_member's_sign": {"agree": 2, "disagree": 0}, "on_each_pair's_order": {"agree": 0, "disagree": 0, "too_close_to_tell": 1}, "mean_difference": 0.035, "mean_absolute_difference_as_percent_of_the_mean_size": 4.3, "mean_absolute_difference_in_changes_between_members_as_percent_of_their_mean_size": null}, "RPBE against r²SCAN+rVV10": {"on_each_member's_sign": {"agree": 2, "disagree": 0}, "on_each_pair's_order": {"agree": 0, "disagree": 0, "too_close_to_tell": 1}, "mean_difference": 0.31, "mean_absolute_difference_as_percent_of_the_mean_size": 38.5, "mean_absolute_difference_in_changes_between_members_as_percent_of_their_mean_size": null}, "ωB97M-V on a cluster against r²SCAN+rVV10": {"on_each_member's_sign": {"agree": 2, "disagree": 0}, "on_each_pair's_order": {"agree": 0, "disagree": 0, "too_close_to_tell": 1}, "mean_difference": 0.035, "mean_absolute_difference_as_percent_of_the_mean_size": 4.3, "mean_absolute_difference_in_changes_between_members_as_percent_of_their_mean_size": null}}}, {"quantity": "the reaction energy, in eV", "methods_and_checks": ["Plane-wave PAW DFT on slabs in VASP 6.6.1, with no zero-point terms. A learned potential proposed the structures, r²SCAN+rVV10 converged them, and any other method is a single point on those. Where 17 saddles from the same search were set against experiments, mostly for small molecules on silicon and metals, r²SCAN+rVV10's energy from the gas was off by 0.38 eV on average (70% of their mean size), and too low in 16. Against seven measured activation energies of eliminations from silanes, halodisilanes and germanes in the gas, r²SCAN+rVV10 with zero-point terms was off by 0.18 eV on average (8%), and missed our mark on the changes between like reactions (0.28 eV off, or about 100% of their mean size). On those molecules ωB97M-V (7%) and CCSD(T) (5%) met our marks. The highest step of one atom's removal didn't predict the measured activation energies of eight whole etches of Si and SiO₂, and missed our mark. Three of those, all by halogens or their atoms, had a stage for which no path to a stable product was found, and the other five were off by 0.8 eV on average (about 80%). These checks, and any counts of repeated searches, are from calculations in our DFT code, another code. The quickest 26 of 28 steps that were searched afresh in both codes had the same sort of outcome, though in one a search found only a part of the path. Their r²SCAN+rVV10 barriers and other energies differed by a mean 0.018 eV (under 2%), and by at most 0.05 eV but for two reaction energies (0.13 and 0.28 eV), whose searches probably found different products. The other 2 weren't compared. RPBE has no dispersion term, so can put a state that dispersion binds, as it does a large adsorbed molecule, far too high. The methods' agreement is therefore also counted without it. A value “on a cluster” is a hybrid's on the slab, corrected to the named method on a cluster that is cut from it, and so isn't independent of that hybrid's."], "members": [{"member": "0, (*O)₂SiF₂, bond to *O (a back bond)", "note": "Its own record lists a doubt. It's to the lowest product found, which is at another bond or site than the path. The path's own is +0.49 eV in r²SCAN+rVV10.", "r²SCAN+rVV10": -0.01, "HSE06-D3(BJ)": 0.06, "rev-vdW-DF2": 0.03, "RPBE": 0.65}, {"member": "1, (*O)SiF₃, bond to *O (a back bond)", "note": "Its own record lists a doubt. It's to the lowest product found. The path's own is +0.91 eV in r²SCAN+rVV10.", "r²SCAN+rVV10": 0.56, "HSE06-D3(BJ)": 0.44, "rev-vdW-DF2": 0.36, "RPBE": -0.35}], "agreement": {"margin": 0.03, "all methods but RPBE": {"on_each_member's_sign": {"agree": 1, "disagree": 0, "too_close_to_tell": 1}, "on_each_pair's_order": {"agree": 1, "disagree": 0}}, "all methods": {"on_each_member's_sign": {"agree": 0, "disagree": 1, "too_close_to_tell": 1}, "on_each_pair's_order": {"agree": 0, "disagree": 1}}, "HSE06-D3(BJ) against r²SCAN+rVV10": {"on_each_member's_sign": {"agree": 1, "disagree": 0, "too_close_to_tell": 1}, "on_each_pair's_order": {"agree": 1, "disagree": 0}, "mean_difference": -0.025, "mean_absolute_difference_as_percent_of_the_mean_size": 33.3, "mean_absolute_difference_in_changes_between_members_as_percent_of_their_mean_size": 33.3}, "rev-vdW-DF2 against r²SCAN+rVV10": {"on_each_member's_sign": {"agree": 1, "disagree": 0, "too_close_to_tell": 1}, "on_each_pair's_order": {"agree": 1, "disagree": 0}, "mean_difference": -0.08, "mean_absolute_difference_as_percent_of_the_mean_size": 42.1, "mean_absolute_difference_in_changes_between_members_as_percent_of_their_mean_size": 42.1}, "RPBE against r²SCAN+rVV10": {"on_each_member's_sign": {"agree": 0, "disagree": 1, "too_close_to_tell": 1}, "on_each_pair's_order": {"agree": 0, "disagree": 1}, "mean_difference": -0.125, "mean_absolute_difference_as_percent_of_the_mean_size": 275.4, "mean_absolute_difference_in_changes_between_members_as_percent_of_their_mean_size": 275.4}}}]}